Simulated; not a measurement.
{"formula": "TmAu", "space_group": "Pm-3m", "property": "relaxed structure and ground state", "method": {"name": "optB88-vdW", "program": "VASP 6.6.1", "in_general": "The crystal is relaxed with density functional theory in VASP, a plane-wave PAW code, using optB88-vdW, a nonlocal van der Waals functional, with spin. DFT starts from a learned potential's guess (PET-MAD or PET-OMat) where that lies near the starting structure, and from the starting structure too where the guess goes far. A few collinear magnetic orders are tried wherever a moment survives, and the relaxation keeps the starting symmetry unless such an order lowers it. All this is at 0 K, for perfectly ordered crystals, without zero-point energy, spin–orbit coupling or a Hubbard U. VASP gives the energies, forces and stresses, and our own optimiser moves the atoms and the cell, with the stress corrected for the finite cutoff.", "caveats": ["Holding 4f in the core can leave false steps in formation energy against La and Lu, which keep it in the valence. We haven't measured them in optB88-vdW. A frozen 4f shell overstates the lanthanides' contraction. In our r²SCAN tests against measured cells, insulators' volumes were typically 2% too large with Pr or Nd and 1 to 2% too small with Dy to Tm, against 0.5% too large with Y, La or Lu.", "Our PAW files hold the 4f electrons of Tm in the core, as those of a trivalent ion, so its 4f moments and levels are left out unless a method treats that shell by name."]}, "notes": ["Tm is calculated as trivalent, with its 4f electrons held in the core, so their moment and levels are left out.", "Holding 4f in the core can leave false steps in formation energy against La and Lu, which keep it in the valence. We haven't measured them in optB88-vdW. A frozen 4f shell overstates the lanthanides' contraction. In our r²SCAN tests against measured cells, insulators' volumes were typically 2% too large with Pr or Nd and 1 to 2% too small with Dy to Tm, against 0.5% too large with Y, La or Lu."], "structure": {"cell": {"a": 3.538}, "sites": [["Tm", "1a", 0, 0, 0], ["Au", "1b", 0.5, 0.5, 0.5]], "relaxed_in": "optB88-vdW", "starting_structure": "a measured one from the Crystallography Open Database", "before_relaxation": {"space_group": "Pm-3m", "cell": {"a": 3.52}, "sites": [["Tm", "1a", 0, 0, 0], ["Au", "1b", 0.5, 0.5, 0.5]]}}, "values": {"volume_Å3_per_atom": 22.14, "density_g_per_cm3": 13.72, "formation_energy_eV_per_atom": -0.962, "band_gap_eV": 0.0, "magnetic_order_without_4f_moments": "none"}, "measured": ["Measured at an unlisted temperature: a = 3.520 Å (McMasters et al., Journal of the Less Common Metals, 1971; COD 1510316). The relaxed volume is 1.5% larger."], "notes_on_the_results": {"notes": ["Relaxed TmAu: space group Pm-3m, 2 atoms in the primitive cell, 22.14 Å³ per atom, 13.72 g/cm³", "Neighbours: Tm has 8 Au at 3.06 Å and 6 Tm at 3.54 Å. Au has 8 Tm at 3.06 Å and 6 Au at 3.54 Å.", "Formation energy: −0.962 eV per atom, from hcp Tm (space group P6_3/mmc) and fcc Au (space group Fm-3m).", "Magnetism: no moments. No lower state came from starting with parallel or opposed spins. Tm's 4f moment is left out, since its 4f electrons are held in the core.", "Band gap (optB88-vdW): none, so it is a metal. The density of states at the Fermi level, averaged over about 0.1 eV, is 0.46 per eV per atom."]}, "run_times": {"this_calculation": ["VASP, optB88-vdW single point, 6 runs (light settings): from 7 s (2 atoms, 5×5×5 k-mesh, spin-polarised) to 50 s (4 atoms, 432 k-points, spin-polarised) on 16 vCPUs, summing to 2.8 min.", "The learned potential PET-OMat, finite-difference Hessian to precondition DFT's relaxation, 2 runs (2 atoms): 6 to 7 s each on 4 vCPUs (Intel Xeon).", "VASP, optB88-vdW relaxation, 2 runs (2 atoms, 3 steps): 41 s (11×11×11 k-mesh) and 49 s (2,916 k-points) on 16 vCPUs.", "VASP, optB88-vdW single point with band energies (2 atoms, 11×11×11 k-mesh, bands at 118 k-points): 24 s on 16 vCPUs (AMD EPYC).", "Together these used 77 vCPU-minutes."]}}